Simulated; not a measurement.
{"formula": "Ba2ZrSe4", "space_group": "I4/mmm", "property": "spin–orbit splittings at the band edges", "method": {"name": "r²SCAN with spin–orbit coupling", "program": "dft", "known_error": "In our tests on 11 semiconductors with no atom heavier than tellurium, r²SCAN's split-off energies were typically 5% under the measured ones (in Carrier and Wei, arXiv:cond-mat/0403409), while its gaps are usually too narrow, and its spin splittings have had only one test against measurement (Sakano et al., arXiv:1205.3005)."}, "notes": ["The bands, and so the gap, were made self-consistent with spin–orbit coupling, with no atom moved.", "The crystal has an inversion, which with time reversal keeps every level twofold, so no band's spins are split.", "Coordinates of k are in the reciprocal axes of the conventional cell."], "caution": "The crystal's structure or ground state is in some doubt; see the notes after the results.", "values": {"r²SCAN_gap_without_the_coupling_eV": 0.57, "r²SCAN_gap_with_the_coupling_eV": 0.55, "valence_top_at": "zone-boundary point k = (0.5, 0.5, 0)", "conduction_bottom_at": "Γ", "valence_spin_splitting_meV": 0, "valence_spin_splitting_coefficient_α_eV_Å": 0, "conduction_spin_splitting_meV": 0, "conduction_spin_splitting_coefficient_α_eV_Å": 0}, "structure": {"cell": {"a": 5.169, "c": 16.373}, "sites": [["Ba", "4e", 0, 0, 0.359], ["Zr", "2a", 0, 0, 0], ["Se", "4c", 0, 0.5, 0], ["Se", "4e", 0, 0, 0.1652]], "relaxed_in": "r²SCAN+rVV10", "starting_structure": "a calculated one, made by putting other elements into a structure from the Materials Project or the Crystallography Open Database and relaxing it with the learned potential PET-OMat"}, "ground_state": {"method": "r²SCAN+rVV10", "program": "dft", "energy_above_hull_meV_per_atom": 47, "magnetic_order": "none"}, "notes_on_the_results": {"notes": ["Without the coupling, neither edge is a threefold level that lies clear of the other bands, so no split-off energy is given.", "The remaining notes are on the crystal's structure and ground state.", "At its size, the gap in r²SCAN+rVV10 is typically 20 to 40% too narrow, by our tests, and can be under half the real one."]}, "run_times": {"this_property": ["r²SCAN single point, 2 runs (7 atoms): 11 s (75 k-points) and 12 s (200 k-points) on 4 vCPUs (AMD EPYC).", "r²SCAN single point with band energies, 4 runs (7 atoms, 100 k-points): from 8 s (bands at 14 k-points) to 15 s (bands at 61 k-points) on 4 vCPUs (AMD EPYC), summing to 41 s.", "r²SCAN+SOC single point with band energies (7 atoms, 64 k-points, with a search for the band edges over many further k-points): 11 s on 16 vCPUs (AMD EPYC).", "Together these used 7.2 vCPU-minutes."]}}